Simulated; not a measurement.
{"formula": "MgZnSi2As4", "space_group": "I-4", "property": "elastic stiffness", "method": {"name": "r²SCAN, from the stresses under strains of about 1% with the atoms relaxed, at 0 K", "program": "dft", "known_error": "In our tests of r²SCAN on semiconductors and insulators without moments, the bulk modulus was typically 6% from the measured one (167 crystals), and the shear modulus 4%, mostly too high (57)."}, "notes": ["The constants are the independent ones, in Voigt's notation, with x along a and y in the plane of a and b.", "The first three moduli are a polycrystal's, as Hill's means of Reuss's and Voigt's bounds, and they give the sound speeds and the Debye temperature. The hydrostatic bulk modulus is a single crystal's, in the limit of zero pressure. The minimum conductivity is Cahill's estimate of what vibrations alone would carry in the same solid fully disordered, at high temperature, and isn't the crystal's.", "An elastically stable crystal can still have unstable vibrations.", "The remaining notes are on the crystal's structure and ground state.", "The gap in r²SCAN is typically 20 to 30% too narrow, by our tests."], "structure": {"cell": {"a": 5.742, "c": 10.893}, "sites": [["Mg", "2a", 0, 0, 0], ["Zn", "2c", 0, 0.5, 0.25], ["Si", "2b", 0, 0, 0.5], ["Si", "2d", 0, 0.5, 0.75], ["As", "8g", 0.2253, 0.2425, 0.6282]], "relaxed_in": "r²SCAN", "starting_structure": "a calculated one from the Open Quantum Materials Database"}, "values": {"bulk_modulus_GPa": 70.8, "shear_modulus_GPa": 38.8, "young_modulus_GPa": 98.5, "poisson_ratio": 0.27, "elastically_stable": true, "elastic_constants_GPa": {"C11": 110, "C12": 49.5, "C13": 55.1, "C33": 98.7, "C44": 52.6, "C66": 47.3, "C16": -0.8}, "density_g_per_cm3": 4.12, "hydrostatic_bulk_modulus_GPa": 70.8, "bulk_modulus_bounds_GPa": [70.8, 70.8], "shear_modulus_bounds_GPa": [36.6, 41.0], "universal_anisotropy_index": 0.61, "bulk_over_shear_modulus": 1.82, "young_moduli_along_x_y_z_GPa": [74.4, 74.4, 60.5], "linear_compressibilities_along_x_y_z_per_TPa": [4.53, 4.53, 5.08], "longitudinal_sound_speed_km_per_s": 5.45, "transverse_sound_speed_km_per_s": 3.07, "mean_sound_speed_km_per_s": 3.42, "debye_temperature_K": 360, "minimum_lattice_thermal_conductivity_W_per_m_K": 0.81}, "ground_state": {"method": "r²SCAN", "program": "dft", "energy_above_hull_meV_per_atom": 14, "magnetic_order": "none"}, "run_times": {"this_property": ["r²SCAN relaxation in a fixed cell for the elastic constants, 4 runs (8 atoms, 5×5×5 k-mesh, 5 steps): 13 to 23 s each on 16 vCPUs (AMD EPYC), summing to 68 s.", "r²SCAN relaxation in a fixed cell for the elastic constants (8 atoms, 5×5×5 k-mesh, 2 steps): 13 s on 4 vCPUs (AMD EPYC).", "Together these used 19 vCPU-minutes."]}}